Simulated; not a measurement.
{"formula": "Sr2LaSbO6", "space_group": "Fm-3m", "property": "Bader charges", "method": {"name": "r²SCAN, with Bader's analysis of the density", "program": "our DFT code", "known_error": "In our tests on over 100 crystals, our DFT code's and VASP's mean charges of an element differed by 0.01 e in the median, and by about 0.3 e at most, in perchlorates, where our DFT code's match a calculation with all the electrons."}, "notes": ["A Bader charge is not an oxidation state: in a salt it's usually smaller, and in an alloy it also counts how the atoms share the space.", "Our own script averages the atoms' charges, and gives any maximum of the density on a bond between two like atoms of a non-metal or metalloid to those atoms.", "The values leave out spin–orbit coupling.", "The remaining notes are on the crystal's structure and ground state.", "The gap in r²SCAN is typically 20 to 30% too narrow, by our tests."], "caution": "The crystal's structure or ground state is in some doubt; see the notes after the results.", "values": {"mean_charges_e": {"Sr": 1.67, "La": 2.09, "Sb": 3.07, "O": -1.41}, "mean_basin_volumes_Å3": {"Sr": 19.0, "La": 16.9, "Sb": 8.6, "O": 15.6}}, "structure": {"cell": {"a": 8.568}, "sites": [["Sr", "8c", 0.25, 0.25, 0.25], ["La", "4a", 0, 0, 0], ["Sb", "4b", 0.5, 0.5, 0.5], ["O", "24e", 0.2699, 0, 0]], "relaxed_in": "r²SCAN", "starting_structure": "a calculated one from the Materials Project"}, "ground_state": {"method": "r²SCAN", "program": "our DFT code", "energy_above_hull_meV_per_atom": 104, "magnetic_order": "none"}, "notes_on_the_results": {"notes": ["The remaining notes are on the crystal's structure and ground state.", "The crystal lies 104 meV per atom above another structure of this formula, one from the Materials Project in space group P2_1/c."]}, "run_times": {"this_property": ["Our DFT code, r²SCAN single point with Bader charges (10 atoms, 6×6×6 k-mesh): 14 s on 4 vCPUs (Intel Xeon)."]}}